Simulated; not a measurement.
{"material": "amorphous SiO₂/largely crystalline HfO₂ with an oxide layer of 75% Ba and 25% Nb", "family": "dipole layers between amorphous silica and largely crystalline hafnia", "design": {"dopant": "Nb", "codopant": "Ba", "share": 75}, "added_cations_1e14_per_cm2": {"Ba": 5.44, "Nb": 1.81}, "method": "Learned potentials made this structure. NEP89 quenched the two films, and PET-MAD relaxed them, and then, with every mass set to 25 u, melted the middle of the stack at 5000 K, held it at 3200 K for 4.5 ps, cooled it to 1400 K in 9 ps and then to 100 K, and relaxed it. r²SCAN at 500 eV (PAW, Γ point, dipole correction) then relaxed it for up to 12 steps, towards 0.12 eV/Å. Atoms tagged 0 stayed where the potentials put them, and those tagged 2 moved as one body. The undoped stacks' and crystalline oxides' values were calculated beforehand in the DFT code, with the same PAW files. A threshold shift is the vacuum step of a blank, which is the same stack with a layer of HfO₂, less this stack's.", "check_against_measurements": "This method missed its check: for six elements, differences between mean shifts were 0.32 V off, where 0.25 was allowed and predicting no change gives 0.44. That supports a large change's direction, and not its size. The other quantities are unchecked. No measured shift was compared for Ba. No measured shift was compared for Nb.", "limits": "There is no silicon channel, gate metal or fixed charge, and the layer was put at the interface by hand. The potentials have no explicit long-range electrostatics. PET-MAD's energies favour large dipoles more than r²SCAN's do, so it probably exaggerates differences between layers. The slab's free faces can set its gap. The melt's height is fixed by an assumed volume for each oxide, which the added thickness mostly repeats.", "note": "This is one small glass. Its step scatters from glass to glass by 0.6 to 1.2 V, depending on the layer, so only the mean of many is a prediction. A state's shares are as the DFT code divides it among the atoms, and another division would give other shares.", "zero_of_the_shifts": "The blank only adds HfO₂ to HfO₂, which should shift nothing, yet its vacuum step lies 0.26 ± 0.05 V from that of the stack with no layer, for an unknown cause. So the zero of these shifts is unsure by about that much, and those from the blank were mostly more negative than the measured ones.", "threshold_shift_of_all_cells_V": {"mean": -1.18, "standard_error": 0.075, "cells": 127, "mean_from_the_stack_with_no_layer": -0.92}, "r2SCAN": {"vacuum_step_hafnia_less_silica_eV": -0.239, "slab_gap_eV": 3.45, "highest_filled_state_shares": {"O": 0.95, "Si": 0.01, "Hf": 0.02, "Ba": 0.02, "Nb": 0.0}, "lowest_empty_state_shares": {"O": 0.32, "Si": 0.01, "Hf": 0.04, "Ba": 0.01, "Nb": 0.62}, "threshold_shift_V": -0.787, "largest_force_left_eV_per_angstrom": 0.046, "dopants": {"Ba": {"effective_coordination_number": 5.65, "oxygen_bond_angstrom": 2.734, "share_of_its_oxygens_on_Si": 0.54, "share_of_its_oxygens_on_Hf": 0.46}, "Nb": {"effective_coordination_number": 4.43, "oxygen_bond_angstrom": 1.907, "share_of_its_oxygens_on_Si": 0.1, "share_of_its_oxygens_on_Hf": 0.7}}, "Si_O_Si_bridges": 42, "oxygens_on_one_Si": 11, "O_O_bonds": 0}, "structure_from_the_learned_potentials": {"cell_angstrom": [10.5, 10.5, 30.0], "elements": "O Si O Si O O O O O O Si O Si O O O O Si O Si O O O Si O O Si O O O O Si Si Si O O Si O Si O O O O O O O Si Si Si O Si O Si Si O Si O O O O Si O Si Si O O O O O O Si O O Hf O O O O O O O Hf O O Hf O O Hf Hf Hf Hf O O O O O Hf O O O O O Hf O Hf Hf Hf O Hf O Hf Hf O O O Hf O Hf Hf O O O O Hf O O O O O O Hf O O Hf O O Hf O O Hf Hf O O O Ba O Ba Ba O O O Ba O Nb O Nb Ba Ba O O O O O", "tags": "1000110001011011010110111001100111110001110011100010011110000100000001001121121222111222111222112121122121211221121121122122122221122211211222111111111111111111111", "positions_angstrom": [[1.198, 3.048, 10.54], [8.499, 0.38, 6.678], [6.005, 5.307, 8.27], [9.253, 5.872, 7.212], [7.567, 1.559, 11.929], [8.119, 4.121, 12.361], [2.183, 1.842, 8.458], [8.112, 10.235, 8.121], [0.698, 2.908, 6.538], [8.039, 7.567, 10.796], [9.8, 2.844, 7.385], [0.305, 4.013, 12.801], [0.966, 1.807, 9.539], [5.594, 0.103, 7.651], [2.968, 3.511, 12.355], [6.159, 10.253, 10.264], [1.512, 9.627, 8.127], [8.176, 0.636, 13.206], [10.091, 1.973, 8.722], [9.322, 6.959, 10.14], [4.443, 4.144, 10.12], [7.318, 10.379, 5.666], [6.966, 3.449, 10.086], [4.342, 4.132, 11.758], [9.593, 0.031, 12.56], [7.854, 5.862, 6.38], [1.434, 7.113, 6.363], [4.555, 5.409, 17.197], [2.743, 8.35, 10.114], [1.994, 0.681, 6.098], [9.397, 4.352, 7.751], [0.862, 9.44, 16.073], [0.582, 0.222, 12.035], [1.424, 3.054, 12.136], [1.519, 9.404, 12.225], [4.295, 7.933, 13.502], [5.011, 2.874, 6.463], [5.503, 6.865, 6.162], [4.252, 7.87, 6.17], [9.714, 5.469, 10.778], [2.129, 6.863, 12.241], [0.751, 0.498, 10.437], [9.069, 6.907, 8.476], [4.816, 9.271, 5.454], [8.4, 1.576, 14.457], [4.483, 5.634, 12.326], [9.523, 4.978, 12.318], [2.5, 8.381, 8.519], [2.096, 2.129, 6.854], [8.59, 2.023, 6.655], [3.449, 6.606, 13.198], [5.71, 4.23, 5.882], [5.738, 3.947, 9.146], [1.593, 8.063, 11.283], [0.22, 7.804, 10.496], [7.117, 3.07, 11.682], [1.794, 0.321, 16.336], [1.685, 7.072, 7.983], [0.053, 6.23, 6.245], [9.991, 10.393, 6.372], [1.025, 9.971, 6.597], [3.003, 5.748, 14.555], [6.66, 10.376, 8.833], [6.28, 5.552, 6.669], [3.852, 8.416, 7.637], [5.303, 1.534, 5.581], [3.381, 3.003, 6.428], [5.571, 2.79, 8.007], [1.128, 8.597, 5.768], [1.289, 1.538, 12.753], [5.718, 0.02, 6.028], [2.946, 6.941, 5.678], [1.598, 4.337, 16.827], [4.777, 9.474, 19.407], [6.433, 9.43, 22.726], [9.414, 8.438, 19.577], [1.272, 7.976, 20.538], [6.431, 4.184, 22.727], [1.145, 0.3, 20.847], [8.184, 3.857, 24.538], [8.183, 9.109, 24.539], [4.681, 5.298, 23.021], [3.369, 8.129, 18.79], [9.949, 0.509, 18.717], [9.844, 1.703, 20.311], [9.932, 9.432, 22.722], [1.19, 1.415, 24.486], [8.182, 0.046, 23.012], [1.093, 4.38, 18.855], [2.934, 1.553, 20.448], [8.226, 4.323, 19.036], [9.935, 1.457, 22.531], [4.684, 1.415, 24.485], [2.929, 4.185, 22.728], [3.843, 2.912, 17.685], [9.877, 9.932, 15.792], [4.683, 0.045, 23.013], [4.652, 0.278, 20.959], [1.18, 3.855, 24.546], [3.14, 0.433, 18.759], [6.159, 0.423, 18.869], [6.432, 6.708, 22.536], [2.932, 7.961, 24.117], [8.243, 2.982, 20.598], [2.931, 2.708, 24.113], [4.782, 4.269, 19.04], [9.932, 2.711, 24.114], [0.903, 8.629, 17.508], [0.589, 9.449, 19.272], [1.178, 9.108, 24.54], [1.182, 5.296, 23.02], [10.049, 6.79, 20.46], [6.355, 8.273, 18.979], [2.934, 1.462, 22.525], [8.194, 0.483, 20.89], [2.996, 6.9, 20.364], [4.678, 3.855, 24.541], [6.324, 6.882, 20.382], [3.508, 4.191, 15.891], [9.935, 4.18, 22.727], [8.175, 1.418, 24.483], [3.359, 2.283, 15.272], [1.188, 6.668, 24.489], [1.181, 0.048, 23.012], [8.17, 5.798, 20.751], [2.937, 6.711, 22.533], [2.93, 9.436, 22.731], [9.932, 6.707, 22.536], [8.184, 6.667, 24.491], [1.108, 5.453, 20.859], [6.517, 1.667, 20.344], [6.43, 1.458, 22.527], [4.683, 9.105, 24.539], [6.433, 7.959, 24.118], [4.82, 5.515, 20.776], [1.398, 2.767, 20.057], [9.932, 7.964, 24.115], [4.53, 2.782, 20.418], [4.73, 10.426, 16.452], [6.43, 2.71, 24.111], [8.184, 5.297, 23.018], [4.682, 6.665, 24.495], [6.736, 7.028, 15.849], [9.858, 3.134, 18.648], [4.825, 10.457, 12.554], [1.571, 8.411, 15.082], [10.079, 2.076, 16.07], [7.064, 7.362, 13.011], [5.568, 4.354, 15.215], [4.694, 8.055, 20.917], [6.493, 5.614, 18.716], [7.804, 9.632, 17.307], [6.528, 3.138, 18.814], [6.467, 5.358, 16.486], [2.911, 5.261, 19.125], [3.464, 1.142, 16.822], [0.173, 6.292, 15.525], [3.844, 7.901, 16.213], [10.014, 5.686, 18.754], [7.092, 9.952, 13.418], [9.371, 6.108, 13.425], [8.13, 4.558, 16.896], [5.572, 3.188, 12.265]]}, "structure_after_r2SCAN": {"cell_angstrom": [10.5, 10.5, 30.0], "elements": "O Si O Si O O O O O O Si O Si O O O O Si O Si O O O Si O O Si O O O O Si Si Si O O Si O Si O O O O O O O Si Si Si O Si O Si Si O Si O O O O Si O Si Si O O O O O O Si O O Hf O O O O O O O Hf O O Hf O O Hf Hf Hf Hf O O O O O Hf O O O O O Hf O Hf Hf Hf O Hf O Hf Hf O O O Hf O Hf Hf O O O O Hf O O O O O O Hf O O Hf O O Hf O O Hf Hf O O O Ba O Ba Ba O O O Ba O Nb O Nb Ba Ba O O O O O", "tags": "1000110001011011010110111001100111110001110011100010011110000100000001001121121222111222111222112121122121211221121121122122122221122211211222111111111111111111111", "positions_angstrom": [[1.19, 3.164, 10.486], [8.499, 0.38, 6.678], [6.005, 5.307, 8.27], [9.253, 5.872, 7.212], [7.495, 1.8, 12.139], [8.126, 4.354, 12.382], [2.183, 1.842, 8.458], [8.112, 10.235, 8.121], [0.698, 2.908, 6.538], [8.134, 7.837, 10.681], [9.8, 2.844, 7.385], [0.3, 4.122, 12.77], [0.974, 1.88, 9.532], [5.594, 0.103, 7.651], [2.943, 3.784, 12.301], [6.193, 10.421, 10.282], [1.512, 9.627, 8.127], [8.256, 0.888, 13.333], [10.091, 1.973, 8.722], [9.373, 7.082, 10.099], [4.397, 4.117, 10.046], [7.318, 10.379, 5.666], [6.961, 3.537, 10.13], [4.325, 4.332, 11.661], [9.598, 0.34, 12.523], [7.854, 5.862, 6.38], [1.434, 7.113, 6.363], [5.227, 5.878, 16.868], [2.778, 8.444, 10.103], [1.994, 0.681, 6.098], [9.397, 4.352, 7.751], [1.575, 10.032, 15.731], [0.609, 0.389, 12.051], [1.445, 3.216, 12.076], [1.42, 9.506, 12.221], [4.566, 8.252, 13.093], [5.011, 2.874, 6.463], [5.503, 6.865, 6.162], [4.252, 7.87, 6.17], [9.704, 5.603, 10.773], [2.192, 7.07, 12.26], [0.81, 0.594, 10.451], [9.069, 6.907, 8.476], [4.816, 9.271, 5.454], [8.572, 1.756, 14.619], [4.528, 5.885, 12.002], [9.559, 5.159, 12.332], [2.5, 8.381, 8.519], [2.096, 2.129, 6.854], [8.59, 2.023, 6.655], [3.68, 6.935, 12.962], [5.71, 4.23, 5.882], [5.738, 3.947, 9.146], [1.614, 8.212, 11.255], [0.295, 7.87, 10.418], [7.098, 3.298, 11.757], [2.417, 0.985, 15.963], [1.685, 7.072, 7.983], [0.053, 6.23, 6.245], [9.991, 10.393, 6.372], [1.025, 9.971, 6.597], [3.428, 6.168, 14.388], [6.66, 10.376, 8.833], [6.28, 5.552, 6.669], [3.852, 8.416, 7.637], [5.303, 1.534, 5.581], [3.381, 3.003, 6.428], [5.571, 2.79, 8.007], [1.128, 8.597, 5.768], [1.388, 1.702, 12.714], [5.718, 0.02, 6.028], [2.946, 6.941, 5.678], [2.23, 4.85, 16.508], [5.474, 10.116, 19.034], [7.125, 10.13, 22.359], [10.129, 9.116, 19.189], [1.984, 8.666, 20.15], [7.123, 4.883, 22.36], [1.808, 0.981, 20.493], [8.876, 4.557, 24.171], [8.875, 9.809, 24.172], [5.373, 5.998, 22.654], [4.123, 8.706, 18.419], [10.672, 1.209, 18.322], [10.519, 2.366, 19.954], [10.624, 10.132, 22.356], [1.882, 2.115, 24.119], [8.874, 0.746, 22.646], [1.766, 5.026, 18.527], [3.61, 2.206, 20.097], [8.906, 5.002, 18.715], [10.627, 2.157, 22.165], [5.376, 2.115, 24.118], [3.621, 4.884, 22.361], [4.432, 3.44, 17.427], [10.57, 10.427, 15.422], [5.375, 0.745, 22.647], [5.346, 0.947, 20.579], [1.872, 4.555, 24.179], [3.711, 0.981, 18.452], [6.807, 1.11, 18.469], [7.124, 7.408, 22.169], [3.624, 8.661, 23.75], [8.904, 3.658, 20.245], [3.623, 3.408, 23.746], [5.447, 4.912, 18.75], [10.624, 3.411, 23.747], [1.696, 9.26, 17.173], [1.286, 10.143, 18.897], [1.87, 9.808, 24.173], [1.874, 5.996, 22.653], [10.748, 7.489, 20.084], [7.074, 8.956, 18.637], [3.626, 2.161, 22.159], [8.879, 1.153, 20.509], [3.681, 7.554, 20.01], [5.37, 4.555, 24.174], [7.019, 7.564, 20.018], [4.146, 4.658, 15.638], [10.627, 4.88, 22.36], [8.867, 2.118, 24.116], [4.191, 2.758, 14.975], [1.88, 7.368, 24.123], [1.873, 0.748, 22.646], [8.866, 6.484, 20.384], [3.629, 7.411, 22.166], [3.622, 10.136, 22.364], [10.624, 7.407, 22.169], [8.876, 7.367, 24.124], [1.806, 6.15, 20.494], [7.188, 2.316, 19.97], [7.122, 2.158, 22.16], [5.375, 9.805, 24.172], [7.125, 8.659, 23.751], [5.504, 6.191, 20.42], [2.09, 3.441, 19.737], [10.624, 8.663, 23.748], [5.21, 3.435, 20.097], [5.294, 10.823, 16.246], [7.122, 3.41, 23.744], [8.876, 5.997, 22.651], [5.374, 7.365, 24.128], [7.346, 7.627, 15.628], [10.531, 3.803, 18.336], [4.965, 10.843, 12.67], [2.318, 9.027, 14.741], [10.565, 2.628, 15.855], [7.186, 7.622, 12.882], [6.202, 5.06, 14.81], [5.388, 8.732, 20.564], [7.164, 6.281, 18.353], [8.272, 10.25, 16.681], [7.194, 3.814, 18.458], [7.14, 5.919, 16.174], [3.588, 5.915, 18.758], [4.115, 1.655, 16.555], [0.739, 6.874, 15.225], [4.453, 8.325, 15.958], [10.708, 6.356, 18.382], [7.23, 10.172, 13.601], [9.534, 6.336, 13.391], [8.824, 5.146, 16.551], [5.546, 3.455, 12.284]]}, "run_times": ["melt and quench of 2 cells with the learned potential PET-MAD, 64 runs (163 atoms): 2,901 to 10,385 s each on 4 vCPUs (AMD EPYC, Intel Xeon).", "r²SCAN relaxation, 127 runs (163 atoms): 127 to 1,508 s each on 16 vCPUs (AMD EPYC, Intel Xeon).", "HSE06 single point, 4 runs (163 atoms): 476 to 915 s each on 16 vCPUs (AMD EPYC, Intel Xeon)."]}